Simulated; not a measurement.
{"title": "Diffusion of W through Ti, by vacancies", "series": ["Guests in Ti, on the host's site", "W in elemental metals, on the host's site"], "method": "Plane-wave PAW DFT in our DFT code, in a neutral periodic cell of the ideal crystal, of fixed size, at 0 K, with no zero-point energy or spin–orbit coupling. The learned potential PET-OMat-S 1.0 proposed starting structures, and gives none of the values. r²SCAN relaxed them with quicker settings: a 2×2×2 k-mesh, a smearing of 0.2 eV, coarser grids, larger cores for a host's late metals, and plane waves that fade out around 390 eV. r²SCAN's energies are single points at those structures, on a 6×6×5 mesh (interpolated from a coarser one) with that cutoff at 390 eV and a search for lower electronic and magnetic states, and are extrapolated from a smearing of 0.1 eV to none. PBEsol, RPBE and optB86b-vdW gave single points on the coarse mesh, with spin only where r²SCAN has moments and with those structures stretched to each one's own lattice, and take r²SCAN's correction for the mesh.", "search": "The potential found 9 forms and tried 74 paths between them. r²SCAN then made 12 relaxations, screened the saddles that could matter by single points, and made 6 climbing-image elastic bands, from bent starts. No saddle's vibrations were calculated. The search allows one vacancy, within 5.2 Å of the guest, and at most one host atom on a wrong site, so it leaves out clusters of vacancies. This is diffusion through the perfect lattice, while in a real film grain boundaries are often much faster.", "definitions": "The migration barrier is the highest saddle of the lowest path found on which the guest can travel without end, over the defect's lowest form. The pair has to travel as a whole, so the vacancy must also get round the guest, or leave it and come back. A binding energy is positive where the two attract. The activation energies are the highest saddle over the lone guest on its site, with and without the cost of making the vacancy, and hold at low temperature while few guests are paired. But where a vacancy costs less than the binding energy, most guests on these sites are paired in equilibrium, so the one with equilibrium vacancies counts from the pair, and equals the migration barrier. Clusters aren't allowed for. A guest that prefers another sort of site has to pay that difference too. A removed host atom joins the host. A relaxation volume is by how much the defect would swell the crystal at a fixed shape (which the bulk modulus also assumes), and directions are on the conventional cell's three axes.", "known_errors": "Against measurements, the main method's activation energies were 7% off on average (0.23 eV, and at worst 32% too low, for Pt in Pt) for self-diffusion in 9 metals, and 6% off on average (0.22 eV, and at worst 17% too high, for Al in Zr) for 14 solutes in Ni, W, Ti and Zr. Differences between guests in one host were off by 0.28 eV, which is 74% of their mean size, and 10 of the 11 over 0.3 eV had the right sign. That misses our mark for the differences. The barrier wasn't checked apart from the other terms. In tests, a final mesh 1.6 times as dense moved 9 barriers by 0.01 eV on average (0.4% of their size, and 0.03 eV at most), and 21 vacancies' formation energies by 0.03 eV on average (1.4% of their size, and 0.13 eV at most). Cells of twice the size moved 14 barriers by 0.09 eV on average (3.0% of their size, and 0.39 eV at most), and 12 vacancies' formation energies by 0.07 eV on average (2.3% of their size, and 0.29 eV at most). VASP in our DFT code's place moved 7 barriers by 0.01 eV on average (0.3% of their size, and 0.02 eV at most), and 4 vacancies' formation energies by 0.01 eV on average (0.3% of their size, and 0.02 eV at most). The search can miss a lower path or form. Of 53 routes that a test searched again, twice as hard and with other potentials, 4 ended with a saddle or a resting form over 0.1 eV lower, and 2 with one that much higher, by up to 23% of the barrier. Binding energies are less sure in proportion. The denser mesh moved 7 of them by 0.03 eV on average (9% of their size, and 0.06 eV at most), and the larger cells moved 10 by 0.04 eV (10%, and 0.14 eV at most).", "doubts": ["Some of these results are doubtful; see the notes after them."], "host": {"name": "Ti", "structure": "hexagonal close-packed", "space_group": "P6_3/mmc (194)", "r²SCAN lattice constants, Å": [2.936, 2.936, 4.639], "r²SCAN bulk modulus, GPa": 117, "supercell": "96 sites, at least 11.74 Å from their images"}, "values": {"migration barrier, eV": {"r²SCAN": 0.61, "PBEsol": 0.55, "RPBE": 0.6, "optB86b-vdW": 0.55}, "vacancy's formation energy, eV": {"r²SCAN": 2.34, "PBEsol": 2.22, "RPBE": 2.08, "optB86b-vdW": 2.18}, "activation energy with equilibrium vacancies, eV": {"r²SCAN": 2.81, "PBEsol": 2.65, "RPBE": 2.58, "optB86b-vdW": 2.61}, "binding energy of the lowest pair, eV": {"r²SCAN": 0.15, "PBEsol": 0.11, "RPBE": 0.11, "optB86b-vdW": 0.12}, "activation energy at a fixed concentration of vacancies, eV": {"r²SCAN": 0.47, "PBEsol": 0.44, "RPBE": 0.5, "optB86b-vdW": 0.43}, "r²SCAN binding energy of a pair 4.64 Å apart, partly with the quicker settings, eV": 0.03, "the path's highest hop that moves the guest": {"in which": "the guest moves 1.65 Å", "its top over the lowest pair, eV": {"r²SCAN": 0.61, "PBEsol": 0.55, "RPBE": 0.6, "optB86b-vdW": 0.55}}, "directions": "That barrier is for travel within the (0 0 1) plane or any equivalent. A vacancy that goes further than 5.2 Å from the guest wasn't tried, and might open more directions at that barrier.", "migration barrier in all three dimensions (an upper bound), eV": {"r²SCAN": 0.63, "PBEsol": 0.59, "RPBE": 0.63, "optB86b-vdW": 0.59}, "agreement": "r²SCAN, PBEsol, RPBE and optB86b-vdW put the migration barrier from 0.55 to 0.61 eV, a spread of 10% of r²SCAN's value."}, "rates": {"about": "Each is log₁₀ of a rate in s⁻¹, as ν exp(−E/kT) with that functional's energy. ν is 2.5 THz, the frequency in a sine-shaped well of the limiting hop's r²SCAN height, length and mass. That leaves out the entropy and the number of equivalent hops, which can add two or more decades, and an error of 0.1 eV is 0.75 decades at 400 °C.", "one pair's passages over the highest saddle": {"100 °C": {"r²SCAN": 4.1, "PBEsol": 5.0, "RPBE": 4.2, "optB86b-vdW": 5.0}, "400 °C": {"r²SCAN": 7.8, "PBEsol": 8.3, "RPBE": 7.9, "optB86b-vdW": 8.3}, "800 °C": {"r²SCAN": 9.5, "PBEsol": 9.8, "RPBE": 9.6, "optB86b-vdW": 9.8}}, "one guest atom's, with equilibrium vacancies": {"100 °C": {"r²SCAN": -25.5, "PBEsol": -23.4, "RPBE": -22.5, "optB86b-vdW": -22.9}, "400 °C": {"r²SCAN": -8.6, "PBEsol": -7.5, "RPBE": -6.9, "optB86b-vdW": -7.2}, "800 °C": {"r²SCAN": -0.8, "PBEsol": -0.1, "RPBE": 0.3, "optB86b-vdW": 0.1}}}, "the lowest form, in r²SCAN": {"form": "The guest is on a site of Ti, 0.12 Å from its centre. Empty site: Ti (3.0 Å from the guest).", "guest's nearest atoms' distances, Å": {"Ti": [2.8, 2.8, 2.81, 2.82, 2.82, 2.82, 2.87, 2.89, 2.91, 2.91, 2.94]}, "guest's moment, μB": 0.0, "relaxation volume, Å³": -9.1, "atoms around the guest (x y z from it, Å)": "Ti -1.36 -0.76 2.33; Ti -1.36 -0.76 -2.33; Ti 1.55 -0.70 -2.25; Ti 1.55 -0.70 2.25; Ti -2.82 0.09 0.00; Ti -1.40 -2.45 0.00; Ti 1.49 2.45 0.00; Ti 1.61 -2.40 0.00; Ti 0.09 1.73 2.34; Ti 0.09 1.73 -2.34; Ti -1.37 2.60 0.00"}, "the highest saddle, in r²SCAN": {"on a hop in which": "the guest moves 1.65 Å", "guest's nearest atoms' distances, Å": {"Ti": [2.51, 2.74, 2.74, 2.75, 2.75, 2.89, 3.21, 3.22, 3.24]}, "guest's moment, μB": 0.0, "relaxation volume, Å³": -11.1, "atoms around the guest (x y z from it, Å)": "Ti 0.47 2.46 0.00; Ti -0.92 1.30 -2.23; Ti 0.55 -1.27 -2.37; Ti -0.92 1.30 2.23; Ti 0.55 -1.27 2.37; Ti 0.51 -2.84 0.00; Ti 1.94 1.31 -2.20; Ti 1.94 1.31 2.21; Ti -2.44 2.14 0.00; Ti -2.28 -1.13 -2.19; Ti -2.28 -1.13 2.20"}, "path": {"about": "Energies here are r²SCAN's with the quicker settings, over form A, which is the lowest with the final ones. These hops can be repeated without end, and each round advances the guest by 2.94 Å along [1 0 0] on average.", "forms": {"A": {"energy, eV": 0.0, "form": "The guest is on a site of Ti, 0.12 Å from its centre. Empty site: Ti (3.0 Å from the guest)."}, "B": {"energy, eV": 0.55, "form": "The guest lies off the sites, 1.52 Å from the nearest. Empty sites: Ti (1.5 Å from the guest), Ti (1.5 Å from the guest)."}, "C": {"energy, eV": 0.04, "form": "The guest is on a site of Ti, 0.25 Å from its centre. Empty site: Ti (3.0 Å from the guest)."}, "D": {"energy, eV": 0.2, "form": "The guest is on a site of Ti, 0.26 Å from its centre. Empty or shared sites: Ti (3.0 Å from the guest), Ti (3.0 Å from the guest). An atom of Ti (2.7 Å from the guest) lies off the sites, 2.52 Å from an atom of Ti."}}, "hops": [{"from": "A", "to": "B", "in which": "the guest moves 1.65 Å", "top, eV": 0.62}, {"from": "B", "to": "A", "in which": "the guest moves 1.65 Å", "top, eV": 0.62}, {"from": "A", "to": "C", "in which": "an atom of Ti moves 2.64 Å", "top, eV": 0.32}, {"from": "C", "to": "D", "in which": "an atom of Ti moves 1.39 Å", "top, eV": 0.22}, {"from": "D", "to": "C", "in which": "an atom of Ti moves 1.39 Å", "top, eV": 0.22}, {"from": "C", "to": "A", "in which": "an atom of Ti moves 2.64 Å", "top, eV": 0.32}]}, "notes_on_the_results": {"doubts": ["The search stopped with hops still untried that might give a lower path."]}, "run_times": ["r²SCAN relaxation of the perfect supercell, in our DFT code (96 atoms): 96 s on 16 vCPUs (AMD EPYC).", "r²SCAN single points at the full cutoff, on the fine mesh with a search for lower electronic states, and on the coarse mesh, in our DFT code, 7 runs (95 to 96 atoms): 514 to 2,081 s each on 16 vCPUs (AMD EPYC).", "single points in PBEsol, RPBE, optB86b-vdW, in our DFT code, 4 runs (95 to 96 atoms): 118 to 841 s each on 8 vCPUs (AMD EPYC).", "relaxations of a reference crystal or molecule in each functional, in our DFT code, 4 runs (1 to 2 atoms): 4 to 12 s each on 8 vCPUs (AMD EPYC).", "a search for forms and paths with the learned potential PET-OMat-S 1.0, which only proposes structures (95 atoms): 729 s on 8 vCPUs (AMD EPYC).", "a stretch of the search for the lowest path, which is many r²SCAN relaxations and elastic bands, in our DFT code, 5 runs (95 atoms): 2 to 6,825 s each on 16 vCPUs (AMD EPYC, Intel Xeon).", "a search for single sites' forms with the learned potential PET-OMat-S 1.0, which only proposes structures, 2 runs (95 to 96 atoms): 63 to 112 s each on 4 vCPUs (AMD EPYC).", "r²SCAN relaxations of one site, in our DFT code, 2 runs (95 to 96 atoms): 255 to 303 s each on 8 vCPUs (AMD EPYC)."]}